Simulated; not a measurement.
{"formula": "Na2Ag(CO3)2", "space_group": "P2_1/c", "property": "refractive index and optical absorption", "method": {"name": "r²SCAN by independent particles, moved to HSE06's gap, without excitons, local fields, phonons or spin–orbit coupling", "program": "dft", "known_error": "We have no test on magnets, and in our tests on 54 other crystals with direct gaps over 1.2 eV, it missed the refractive index measured below the gap by 3% on average."}, "notes": ["The onsets share the error of HSE06's gap. We have no test on such magnets, and in our tests on 44 magnetic insulators of 3d metals HSE06 missed the measured gap by 0.7 eV on average.", "The remaining notes are on the crystal's structure and ground state.", "r²SCAN can choose the wrong magnetic order, or give one to a crystal that really has none."], "caution": "Some of these results are doubtful; see the notes after them.", "structure": {"cell": {"a": 5.769, "b": 8.32, "c": 6.314, "beta": 114.29}, "sites": [["Na", "4e", 0.3592, 0.0872, 0.6914], ["Ag", "2a", 0, 0, 0], ["C", "4e", 0.2104, 0.7267, 0.8822], ["O", "4e", 0.0086, 0.2403, 0.1164], ["O", "4e", 0.252, 0.577, 0.8488], ["O", "4e", 0.3779, 0.6669, 0.4143]], "relaxed_in": "r²SCAN", "starting_structure": "a guess, made by putting other elements into another crystal's structure, and relaxing or resizing it with learned potentials"}, "values": {"refractive_index_at_long_wavelengths": 1.79, "electronic_permittivity": 3.22, "refractive_index_at_589_nm": 2.0, "refractive_index_at_589_nm_by_polarisation": {"at 30° from a": 1.81, "at 54° from c": 1.9, "along b": 2.28}, "birefringence_at_long_wavelengths": 0.306, "birefringence_at_589_nm": 0.473, "abbe_number": null, "onset_of_direct_absorption_at_1_per_μm_eV": 2.2, "onset_above_band_gap_eV": 0.28, "onset_of_direct_absorption_at_10_per_μm_eV": 2.26, "direct_absorption_at_589_nm_per_μm": 0.094, "efficiency_of_an_ideal_solar_cell_0.5_μm_thick_by_direct_absorption_percent": 11.2}, "ground_state": {"method": "r²SCAN", "program": "dft", "energy_above_hull_meV_per_atom": 0, "magnetic_order": "antiferromagnetic", "kind_of_order_is_decided_in_this_method": false}, "notes_on_the_results": {"notes": ["Every transition is moved up by 1.30 eV, which makes the least direct gap 1.92 eV, as in HSE06. That is also its band gap.", "The transition across r²SCAN's least direct gap is forbidden or nearly so: its Kane energy 2|p|²/m is under 0.01 eV. No transition at that point up to 3.0 eV higher has a mean Kane energy of 1 eV.", "The polarisations' onsets lie close together: their spread, from where one reaches 1 per μm to where all do, is 0.04 eV.", "Up to 9 eV, the mean ε₂, smoothed by 0.1 eV, has peaks of 0.43 at 2.2 eV, 4.9 at 3.0 eV, 2.9 at 4.3 eV and 0.51 at 7.3 eV.", "Light of 589 nm lies above the direct gap, so the index there is the real part of a complex one, which we haven't tested and which can change fast with the wavelength. The mean index rises by 0.2228 from 656 to 486 nm, for an Abbe number of 4.5, which doesn't count, since the crystal absorbs at or near those wavelengths.", "The mean indices, the absorption, its onsets and the efficiency are from n and k averaged over the three principal polarisations, whose permittivities are the eigenvalues of the complex tensor. The electronic permittivity is the mean of those eigenvalues in the static limit, and so needn't be the mean index squared. At 589 nm the three polarisations have indices of 1.81, 1.90 and 2.28, and coefficients 4πk/λ of 0.10, 0.01 and 0.17 per μm. Where the polarisations differ much, a real film or powder can be far from their mean, depending on its grains' size and orientation.", "Sunlight (AM1.5G) offers 16.5 mA/cm² above the band gap of 1.92 eV, of which a film 500 nm thick on a mirror, with no reflection at its front, absorbs 7.6. With only the radiative loss of a perfect absorber with that gap, a film's efficiency would be 11.2%. That is as uncertain as the absorption near the edge.", "The shift exceeds the gap that it corrects, so the strength of the absorption near the edge is uncertain. Where that absorption is strong, the index is uncertain too, even at long wavelengths. In a magnet one shift for all transitions is crude, and those within an ion's own shell, which colour many such crystals, are missing. Local fields, which are strong in a molecule or a molecular ion, would lower the index most along its bonds, and can halve the birefringence, though they hardly changed a carbonate's.", "The remaining notes are on the crystal's structure and ground state.", "The magnetic order is undecided, since the lowest states are too close to rank with confidence.", "The gap depends on the order: in r²SCAN and on the same k-points, another state, with a net moment of 1.0 μB per formula unit, has a gap that is 0.11 eV narrower.", "Without a U, the gap in r²SCAN of a compound with moments on an open d shell can be several times too narrow."]}, "run_times": {"this_property": ["HSE06 single point with band energies (44 atoms, 18 k-points, bands at 6 k-points, spin-polarised): 44 s on 32 vCPUs (AMD EPYC).", "r²SCAN single point with independent-particle optics (44 atoms, 72 k-points, 285 bands, k·p interpolation between the k-points, spin-polarised): 2.8 min on 16 vCPUs (Intel Xeon).", "r²SCAN single point with independent-particle optics (44 atoms, 72 k-points, 1 k-point for the optics, 55 empty bands, spin-polarised): 32 s on 16 vCPUs (AMD EPYC).", "Together these used 76 vCPU-minutes."]}}